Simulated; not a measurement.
{"formula": "La4RhPtBr2", "space_group": "P2/m", "property": "relaxed structure and formation energy", "method": {"name": "r²SCAN+rVV10", "program": "dft"}, "notes": ["A learned potential took the relaxation's first steps, and DFT finished it. No distortion of lower symmetry was looked for, except any that an order of spins or orbitals brings, so the crystal may be unstable against one.", "The values with spin–orbit coupling rest on a further run, with no atom moved. All the others leave it out.", "The hull is built from a list of measured and predicted phases of these elements, in the same method. Most of those were relaxed by a learned potential and then loosely by DFT, which in a few left the potential's cell as it was.", "In our tests the cohesive energies of 22 transition metals missed by 0.4 eV per atom on average, and a compound carries its elements' errors in proportion.", "The states at the Fermi level are averaged over about 0.1 eV.", "A label such as La1 counts that element's sites, in the structure's order.", "Our list of phases has no other structure of this formula, so none was compared."], "structure": {"cell": {"a": 7.247, "b": 4.222, "c": 8.163, "beta": 107.04}, "sites": [["La", "2m", 0.2592, 0, 0.8008], ["La", "2n", 0.2308, 0.5, 0.1997], ["Rh", "1a", 0, 0, 0], ["Pt", "1e", 0.5, 0.5, 0], ["Br", "1f", 0, 0.5, 0.5], ["Br", "1g", 0.5, 0, 0.5]], "relaxed_in": "r²SCAN+rVV10", "before_relaxation": {"source": "a calculated one from the Alexandria database", "space_group": "P2/m", "cell": {"a": 7.362, "b": 4.236, "c": 8.282, "beta": 107.36}, "sites": [["La", "2m", 0.2623, 0, 0.8029], ["La", "2n", 0.2284, 0.5, 0.197], ["Rh", "1a", 0, 0, 0], ["Pt", "1e", 0.5, 0.5, 0], ["Br", "1f", 0, 0.5, 0.5], ["Br", "1g", 0.5, 0, 0.5]]}}, "values": {"formation_energy_eV_per_atom": -1.394, "energy_above_hull_meV_per_atom": 0, "cohesive_energy_eV_per_atom": 5.37, "band_gap_eV": 0.0, "states_at_fermi_level_per_eV_per_atom": 0.63, "unenhanced_sommerfeld_coefficient_mJ_per_K2_per_mol_of_atoms": 1.49, "density_g_per_cm3": 7.05, "volume_Å3_per_atom": 29.85, "magnetic_order": "none", "formation_energy_with_spin_orbit_eV_per_atom": -1.386, "band_gap_with_spin_orbit_eV": 0.0, "states_at_fermi_level_with_spin_orbit_per_eV_per_atom": 0.69, "dimensions_of_bonding": 3, "is_polar": false, "nearest_neighbours_Å": {"La–Rh": 2.82, "La–Pt": 2.89, "La–Br": 3.35}, "neighbours": {"La1": "1 Rh at 2.82 Å, 2 Pt at 2.91 Å and 3 Br (2 at 3.36 and 1 at 3.40 Å)", "La2": "2 Rh at 2.88 Å, 1 Pt at 2.89 Å and 3 Br (1 at 3.35 and 2 at 3.39 Å)", "Rh": "6 La (2 at 2.82 and 4 at 2.88 Å) [octahedron, angles 86 to 94°]", "Pt": "6 La (2 at 2.89 and 4 at 2.91 Å) [octahedron, angles 86 to 94°]", "Br1": "6 La (2 at 3.35 and 4 at 3.36 Å) [BrLa₆ octahedron, angles 76 to 104°]", "Br2": "6 La (4 at 3.39 and 2 at 3.40 Å) [BrLa₆ octahedron, angles 77 to 103°]"}, "shortest_distances_of_other_pairs_Å": {"La–La": 3.93}, "lowest_mixture_of_other_formulas": [{"formula": "La2PtBr", "space_group": "R-3m", "share_of_atoms": 0.5, "formation_energy_eV_per_atom": -1.478, "structure_is_from": "Alexandria"}, {"formula": "La2RhBr", "space_group": "R-3m", "share_of_atoms": 0.5, "formation_energy_eV_per_atom": -1.308, "structure_is_from": "Alexandria"}], "energy_above_that_mixture_meV_per_atom": 0}, "notes_on_the_results": {"notes": ["Through its 3 Br, each La shares edges with 3 La, and corners with 9 La (La–Br–La 76 to 180°). That count leaves out Rh and Pt.", "The formation energy is relative to double hcp La, fcc Rh, fcc Pt and solid Br₂.", "No lower state came from starting with parallel or opposed spins. The first, coarse run had moments, which died in the relaxation."], "on_the_method": {"known_error": "On compounds with a large volume per atom in our tests, it missed measured formation enthalpies by 0.06 eV per atom and volumes by 1.7% on average. Its competing phases and elements may have used any of our builds. Put on one zero, their energies agreed within 0.13 meV per atom in nine of ten, but about one magnetic run in fifty ended in another state."}}, "run_times": {"relaxation_and_ground_state": ["The learned potential PET-MAD, first guess at the structure, which DFT may not use (8 atoms): 10 s on 4 vCPUs (AMD EPYC).", "r²SCAN+rVV10 single point, 4 runs (8 atoms): from 14 s (140 k-points, light settings) to 35 s (36 k-points, spin-polarised) on 4 vCPUs, summing to 93 s.", "r²SCAN+rVV10 single point, 9 runs: from 7 s (8 atoms, 140 k-points, spin-polarised, light settings) to 61 s (16 atoms, 72 k-points, spin-polarised, light settings) on 16 vCPUs, summing to 3.4 min.", "r²SCAN+rVV10 relaxation (8 atoms, 168 k-points, spin-polarised, 6 steps): 28 s on 16 vCPUs (Intel Xeon).", "r²SCAN+rVV10 single point with band energies (8 atoms, 200 k-points, bands at 261 k-points): 50 s on 16 vCPUs (Intel Xeon).", "r²SCAN+rVV10 single point with density of states (8 atoms, 80 k-points, 640-point k-mesh for the density of states): 10 s on 16 vCPUs (Intel Xeon).", "r²SCAN+rVV10+SOC single point with density of states (8 atoms, 80 k-points, 640-point k-mesh for the density of states): 56 s on 16 vCPUs (Intel Xeon).", "Together these used 99 vCPU-minutes."]}}